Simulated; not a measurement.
{"formula": "CaSnO3", "space_group": "Cmcm", "property": "spin–orbit splittings at the band edges", "method": {"name": "r²SCAN with spin–orbit coupling", "program": "dft", "known_error": "In our tests on 11 semiconductors with no atom heavier than tellurium, r²SCAN's split-off energies were typically 5% under the measured ones (in Carrier and Wei, arXiv:cond-mat/0403409), while its gaps are usually too narrow, and its spin splittings have had only one test against measurement (Sakano et al., arXiv:1205.3005)."}, "notes": ["The bands, and so the gap, were made self-consistent with spin–orbit coupling, with no atom moved.", "The crystal has an inversion, which with time reversal keeps every level twofold, so no band's spins are split.", "The remaining notes are on the crystal's structure and ground state.", "The gap in r²SCAN is typically 20 to 30% too narrow, by our tests."], "structure": {"cell": {"a": 3.124, "b": 10.351, "c": 7.534}, "sites": [["Ca", "4c", 0, 0.2571, 0.25], ["Sn", "4a", 0, 0, 0], ["O", "4c", 0, 0.9218, 0.25], ["O", "8f", 0, 0.3699, 0.5558]], "relaxed_in": "r²SCAN", "starting_structure": "a calculated one from the Open Quantum Materials Database"}, "values": {"r²SCAN_gap_without_the_coupling_eV": 3.33, "r²SCAN_gap_with_the_coupling_eV": 3.34, "valence_top_at": "Γ", "conduction_bottom_at": "Γ", "valence_spin_splitting_meV": 0, "valence_spin_splitting_coefficient_α_eV_Å": 0, "conduction_spin_splitting_meV": 0, "conduction_spin_splitting_coefficient_α_eV_Å": 0}, "measured": ["Measured on CaSnO3 (Pnma): band gap 4.6 eV (powder, diffuse reflectance).", "Measured on CaSnO3 (perovskite, Pnma): optical gap 4.44 eV.", "Measured on CaSnO3 (Pnma): optical gap 4.44 eV (at an unstated temperature)."], "ground_state": {"method": "r²SCAN", "program": "dft", "energy_above_hull_meV_per_atom": 33, "magnetic_order": "none"}, "notes_on_the_results": {"notes": ["Without the coupling, neither edge is a threefold level that lies clear of the other bands, so no split-off energy is given.", "The remaining notes are on the crystal's structure and ground state.", "The crystal lies 33 meV per atom above another structure of this formula, a measured one (COD 9015404) in space group Pnma."]}, "run_times": {"this_property": ["r²SCAN+SOC single point with band energies (10 atoms, 96 k-points, with a search for the band edges over many further k-points): 12 s on 16 vCPUs (AMD EPYC)."]}}